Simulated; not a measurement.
{"formula": "Hf4Co2In4Sn", "space_group": "P2/m", "property": "plasma frequency and Fermi velocity", "method": {"name": "r²SCAN", "program": "The DFT code and BoltzTraP2 26.3.1", "known_error": "In our tests on 28 metals, its plasma frequencies missed the measured ones by 13% in the median and were mostly too high, most of all in the magnets Fe and FeSn, at 1.7 and 2.6 times the measured."}, "notes": ["BoltzTraP2 interpolated the bands from 675 irreducible k-points. The sums over the Fermi surface are at 300 K, without spin–orbit coupling. The plasma frequency is Drude's, unscreened. All electrons are taken to have one mean free path λ, which isn't calculated. Correlations that make electrons heavier are left out.", "These are the figures of the magnetic order that is given, and can change much with that order.", "The remaining notes are on the crystal's structure and ground state.", "r²SCAN puts the magnetic metals Cr, Fe and Co too low in energy beside many of their compounds, so one that has been made can seem unstable, most of all where that element is among its competing phases.", "r²SCAN can give a metal moments that are too large, or that the real one lacks, and can choose the wrong order."], "values": {"plasma_frequency_eV": 2.86, "rms_fermi_velocity_1e5_m_per_s": 3.97, "resistivity_times_mean_free_path_1e-16_ohm_m2": 26.5, "lowest_plasma_frequency_eV": 2.15, "highest_plasma_frequency_eV": 3.63, "resistivity_times_mean_free_path_along_best_axis_1e-16_ohm_m2": 18.6, "resistivity_times_mean_free_path_along_worst_axis_1e-16_ohm_m2": 42.4}, "structure": {"cell": {"a": 7.439, "b": 3.221, "c": 9.156, "beta": 95.12}, "sites": [["Hf", "2m", 0.3099, 0, 0.1527], ["Hf", "2m", 0.3008, 0, 0.5607], ["Co", "2n", 0.423, 0.5, 0.3658], ["In", "2n", 0.0379, 0.5, 0.3351], ["In", "2n", 0.3465, 0.5, 0.856], ["Sn", "1b", 0, 0.5, 0]], "relaxed_in": "r²SCAN", "starting_structure": "a calculated one, made by putting other elements into a structure from the Materials Project or the Crystallography Open Database and relaxing it with the learned potential PET-OMat"}, "ground_state": {"method": "r²SCAN", "program": "dft", "energy_above_hull_meV_per_atom": 15, "magnetic_order": "antiferromagnetic"}, "notes_on_the_results": {"notes": ["The plasma frequency is 3.63 eV along b, 2.58 at 16° from the normal to the ab plane and 2.15 at 16° from a, with a root mean square of 2.86. On their own k-mesh, these sums have 0.39 states per eV and atom at the Fermi level.", "The resistivity times λ is 18.6 × 10⁻¹⁶ Ω m² along b, 28.1 at 14° from [101] and 42.4 at 21° from a, with a harmonic mean of 26.5."]}, "run_times": {"this_property": ["r²SCAN single point with band energies, 5 runs (11 atoms, 400 k-points, spin-polarised): from 50 s (bands at 99 k-points) to 2.5 min (bands at 675 k-points) on 16 vCPUs (AMD EPYC), summing to 8.6 min.", "BoltzTraP2, band interpolation and Boltzmann transport, 3 runs (11 atoms): from 3 s (12 bands, 99 irreducible k-points) to 6 s (14 bands, 675 irreducible k-points) on 4 vCPUs (AMD EPYC), summing to 13 s.", "Together these used 2.3 vCPU-hours."]}}